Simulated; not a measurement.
{"formula": "CeTe3", "space_group": "Cmcm", "property": "formation and cohesive energy", "units": {"formation energy": "eV per atom", "cohesive energy": "eV per atom"}, "notes": ["These energies are for 0 K, without zero-point motion, and without spin–orbit coupling unless their method names it.", "The starting structure is a calculated one from the Materials Project, with 8 atoms in the primitive cell.", "Each ground state has the lowest of a few collinear magnetic orders, which needn't be the real crystal's.", "A method without structure_from relaxed the crystal itself. Its time sums all of its runs on this crystal, with any search of magnetic orders. A method with structure_from starts from that ground state, whose runs its time leaves out, and so does one with relaxed_again_from, which then relaxes the crystal by its own method. Runs on elements and free atoms, which many crystals share, are mostly left out too. Machines differ, so like runs' times can differ severalfold. K-points are counted before symmetry."], "notes_on_several_methods": [{"methods": ["LDA", "AM05", "BLYP", "PBE", "PBEsol", "revPBE", "RPBE", "BEEF-vdW", "optB86b-vdW", "optB88-vdW", "PBE+D3", "rev-vdW-DF2", "revPBE+D3", "rVV10", "vdW-DF-cx", "vdW-DF3-opt2", "LAK", "MS2", "revTPSS", "r²SCAN", "r²SCAN+D3", "r²SCAN+D4", "r²SCAN+rVV10", "SCAN", "r²SCAN+rVV10, corrected for spin–orbit coupling", "r²SCAN, corrected for spin–orbit coupling"], "note": "The ground state's runs didn't search the filling of the open d or f shell, so a state of lower energy, perhaps with a gap, may have been missed."}], "calculated": {"the local density approximation": [{"method": "LDA", "program": "our DFT code", "notes": ["Its PAW files were made for PBE, and in tests two programs' LDA formation energies typically differed by 0.01 eV per atom, and by 0.02 in oxides."], "values": {"formation energy": -0.954}, "magnetic_order": "antiferromagnetic, undecided", "vCPU_hours": 23, "longest_run": "Our DFT code, LDA relaxation (32 atoms, 144 k-points, spin-polarised, 4 steps): 41 min on 16 vCPUs (AMD EPYC)"}], "GGAs": [{"method": "AM05", "program": "VASP 6.6.1", "values": {"formation energy": -0.961}, "magnetic_order": "antiferromagnetic, undecided"}, {"method": "BLYP", "program": "our DFT code", "caution": "Some of these results are doubtful; see the notes after them.", "values": {"formation energy": -0.975}, "magnetic_order": "ferromagnetic, undecided", "vCPU_hours": 19, "longest_run": "Our DFT code, BLYP relaxation (8 atoms, 432 k-points, spin-polarised, cell with vacuum, 5 steps): 17 min on 16 vCPUs (Intel Xeon)", "notes_on_the_results": {"notes": ["Its relaxation moved far from the starting structure, so its bonding may differ from the real crystal's.", "Its layers, chains or molecules are all but unbound in this functional, so its volume probably depends on where the relaxation stopped."]}}, {"method": "PBE", "program": "our DFT code", "values": {"formation energy": -0.985}, "magnetic_order": "antiferromagnetic, undecided", "vCPU_hours": 5.0, "longest_run": "Our DFT code, PBE relaxation (8 atoms, 495 k-points, spin-polarised, 6 steps): 2.6 min on 16 vCPUs (AMD EPYC)"}, {"method": "PBEsol", "program": "our DFT code", "values": {"formation energy": -0.964}, "magnetic_order": "antiferromagnetic, undecided", "vCPU_hours": 11, "longest_run": "Our DFT code, PBEsol relaxation (16 atoms, 192 k-points, spin-polarised, 4 steps): 7.6 min on 16 vCPUs (Intel Xeon)"}, {"method": "revPBE", "program": "our DFT code", "caution": "Some of these results are doubtful; see the notes after them.", "values": {"formation energy": -0.998}, "magnetic_order": "antiferromagnetic", "vCPU_hours": 6.6, "longest_run": "Our DFT code, revPBE relaxation (8 atoms, 432 k-points, spin-polarised, 8 steps): 6.3 min on 16 vCPUs (Intel Xeon)", "notes_on_the_results": {"notes": ["Its relaxation moved far from the starting structure, so its bonding may differ from the real crystal's.", "Its layers, chains or molecules are all but unbound in this functional, so its volume probably depends on where the relaxation stopped."]}}, {"method": "RPBE", "program": "our DFT code", "caution": "Some of these results are doubtful; see the notes after them.", "values": {"formation energy": -0.981}, "magnetic_order": "antiferromagnetic, undecided", "vCPU_hours": 6.3, "longest_run": "Our DFT code, RPBE relaxation (8 atoms, 432 k-points, spin-polarised, 9 steps): 4.0 min on 16 vCPUs (AMD EPYC)", "notes_on_the_results": {"notes": ["Its relaxation moved far from the starting structure, so its bonding may differ from the real crystal's."]}}], "GGAs with dispersion forces": [{"method": "BEEF-vdW", "program": "VASP 6.6.1", "values": {"formation energy": -1.003}, "magnetic_order": "antiferromagnetic, undecided"}, {"method": "optB86b-vdW", "program": "VASP 6.6.1", "values": {"formation energy": -0.988}, "magnetic_order": "ferromagnetic, undecided"}, {"method": "optB88-vdW", "program": "VASP 6.6.1", "values": {"formation energy": -1.008}, "magnetic_order": "antiferromagnetic"}, {"method": "PBE+D3", "program": "our DFT code", "values": {"formation energy": -0.982}, "magnetic_order": "antiferromagnetic, undecided", "vCPU_hours": 4.6, "longest_run": "Our DFT code, PBE+D3 single point (8 atoms, 160 k-points, spin-polarised, light settings): 4.0 min on 4 vCPUs (Intel Xeon)"}, {"method": "rev-vdW-DF2", "program": "VASP 6.6.1", "values": {"formation energy": -0.989}, "magnetic_order": "antiferromagnetic"}, {"method": "revPBE+D3", "program": "our DFT code", "values": {"formation energy": -0.992}, "magnetic_order": "antiferromagnetic, undecided", "vCPU_hours": 64, "longest_run": "Our DFT code, revPBE+D3 relaxation (16 atoms, 192 k-points, spin-polarised, 4 steps): 38 min on 32 vCPUs (Intel Xeon)"}, {"method": "rVV10", "program": "VASP 6.6.1", "values": {"formation energy": -0.966}, "magnetic_order": "antiferromagnetic, undecided"}, {"method": "vdW-DF-cx", "program": "VASP 6.6.1", "values": {"formation energy": -0.981}, "magnetic_order": "ferromagnetic, undecided"}, {"method": "vdW-DF3-opt2", "program": "VASP 6.6.1", "values": {"formation energy": -0.987}, "magnetic_order": "antiferromagnetic"}], "meta-GGAs": [{"method": "LAK", "program": "VASP 6.6.1", "values": {"formation energy": -1.083}, "magnetic_order": "antiferromagnetic, undecided"}, {"method": "MS2", "program": "VASP 6.6.1", "notes": ["In our tests on magnetic metals, MS2's runs in VASP on one structure settled in states up to 0.17 eV per atom apart."], "values": {"formation energy": -1.098}, "magnetic_order": "antiferromagnetic, undecided"}, {"method": "revTPSS", "program": "VASP 6.6.1", "notes": ["In our tests this functional took one or more elements, which it isn't run on, to energies that seem too low by over 0.1 eV per atom. A compound could do the same."], "values": {"formation energy": -1.043}, "magnetic_order": "antiferromagnetic, undecided"}, {"method": "r²SCAN", "program": "our DFT code", "values": {"formation energy": -1.175, "cohesive energy": 3.87}, "magnetic_order": "antiferromagnetic, undecided", "vCPU_hours": 156, "longest_run": "Our DFT code, r²SCAN relaxation (16 atoms, 168 k-points, spin-polarised, 4 steps): 90 min on 32 vCPUs (AMD EPYC)"}, {"method": "r²SCAN", "program": "VASP 6.6.1", "values": {"formation energy": -1.172, "cohesive energy": 3.87}, "magnetic_order": "antiferromagnetic, undecided"}, {"method": "r²SCAN+D3", "program": "our DFT code", "values": {"formation energy": -1.178}, "magnetic_order": "antiferromagnetic, undecided", "vCPU_hours": 17, "longest_run": "Our DFT code, r²SCAN+D3 relaxation (16 atoms, 96 k-points, spin-polarised, 6 steps): 16 min on 32 vCPUs (Intel Xeon)"}, {"method": "r²SCAN+D4", "program": "our DFT code", "values": {"formation energy": -1.186}, "magnetic_order": "antiferromagnetic, undecided", "vCPU_hours": 20, "longest_run": "Our DFT code, r²SCAN+D4 relaxation (16 atoms, 96 k-points, spin-polarised, 6 steps): 25 min on 32 vCPUs (Intel Xeon)"}, {"method": "r²SCAN+rVV10", "program": "our DFT code", "values": {"formation energy": -1.176, "cohesive energy": 4.14}, "magnetic_order": "antiferromagnetic, undecided", "vCPU_hours": 33, "longest_run": "Our DFT code, r²SCAN+rVV10 relaxation (16 atoms, 96 k-points, spin-polarised, 6 steps): 40 min on 32 vCPUs (Intel Xeon)"}, {"method": "SCAN", "program": "VASP 6.6.1", "values": {"formation energy": -1.119}, "magnetic_order": "antiferromagnetic, undecided"}, {"method": "r²SCAN+rVV10, corrected for spin–orbit coupling", "program": "our DFT code", "structure_from": "r²SCAN+rVV10", "spin_orbit_shift_from": {"formation energy": "r²SCAN+rVV10+SOC in our DFT code"}, "values": {"formation energy": -1.172}, "vCPU_hours": 5.9, "longest_run": "Our DFT code, r²SCAN+rVV10+SOC single point with density of states (16 atoms, 50 k-points, 400-point k-mesh for the density of states): 22 min on 16 vCPUs (AMD EPYC)"}, {"method": "r²SCAN, corrected for spin–orbit coupling", "program": "our DFT code", "structure_from": "r²SCAN", "spin_orbit_shift_from": {"formation energy": "r²SCAN+SOC in our DFT code"}, "values": {"formation energy": -1.171}, "vCPU_hours": 44, "longest_run": "Our DFT code, r²SCAN+SOC single point with density of states (8 atoms, 84 k-points, 672-point k-mesh for the density of states): 2.8 h on 16 vCPUs (Intel Xeon)"}], "hybrid functionals": [{"method": "HSE06+D3", "program": "our DFT code", "notes": ["Elemental Ce has several states of the f electrons in HSE06+D3, and we haven't checked that the lowest is found. So a formation energy is less sure than usual."], "values": {"formation energy": -1.244}, "magnetic_order": "ferromagnetic, undecided", "vCPU_hours": 72, "longest_run": "Our DFT code, r²SCAN+rVV10 relaxation (16 atoms, 96 k-points, spin-polarised, 6 steps): 40 min on 32 vCPUs (Intel Xeon)", "notes_on_the_results": {"notes": ["Its formation energy is from distorted fcc Ce (space group I4/mmm, ferromagnetic in the lowest state that our search found in HSE06+D3) and trigonal Te (space group P3_121)."]}}]}, "without_a_value": [{"methods": ["HSEsol in our DFT code", "PBE0 in our DFT code", "B3LYP in our DFT code", "r²SCANh in our DFT code", "r²SCAN0 in our DFT code", "OFR2 in VASP"], "why": "It gave no result. The electrons did not reach self-consistency."}, {"methods": ["vdW-DF2 in VASP"], "why": "It gave no result. The electrons settled in another state when the bands were calculated."}]}